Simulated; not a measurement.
{"formula": "AgF", "space_group": "Fm-3m", "property": "relaxed structure and ground state", "method": {"name": "r²SCANh", "program": "dft", "in_general": "The crystal is relaxed with density functional theory in a plane-wave PAW code, using r²SCANh, a hybrid of r²SCAN with a tenth of exact exchange, with spin. DFT starts from a learned potential's guess (PET-MAD or PET-OMat) where that lies near the starting structure, and from the starting structure too where the guess goes far. A few collinear magnetic orders are tried wherever a moment survives, and the relaxation keeps the starting symmetry unless such an order lowers it. All this is at 0 K, for perfectly ordered crystals, without zero-point energy, spin–orbit coupling, a Hubbard U or long-range dispersion forces. Here r²SCAN relaxes each crystal first and searches its magnetic orders. r²SCANh then relaxes it again on a coarser k-mesh, and its energy is corrected to the usual mesh by the change that r²SCAN shows between the two. That leaves an error of about 2 meV per atom in an insulator, and up to 20 in a metal. Where both functionals give a crystal no moments and a gap of over 0.15 eV, and r²SCAN shows that the coarser mesh displaces its structure, that is corrected in the same way."}, "values": {"volume_Å3_per_atom": 14.9, "density_g_per_cm3": 7.07, "formation_energy_eV_per_atom": -1.182, "band_gap_eV": 0.93, "least_direct_gap_eV": 2.5, "magnetic_order": "none"}, "structure": {"cell": {"a": 4.921}, "sites": [["Ag", "4a", 0, 0, 0], ["F", "4b", 0.5, 0.5, 0.5]], "relaxed_in": "r²SCANh", "starting_structure": "a measured one from the Crystallography Open Database", "before_relaxation": {"space_group": "Fm-3m", "cell": {"a": 4.92}, "sites": [["Ag", "4a", 0, 0, 0], ["F", "4b", 0.5, 0.5, 0.5]]}}, "measured": ["Measured at an unlisted temperature: a = 4.920 Å (Wyckoff, Crystal Structures, volume 1, 1963; COD 9008598). The relaxed volume is 0.1% larger."], "notes_on_the_results": {"notes": ["Relaxed AgF: space group Fm-3m, 2 atoms in the primitive cell, 14.90 Å³ per atom, 7.07 g/cm³", "Neighbours: Ag has 6 F at 2.46 Å [AgF₆ octahedron]. F has 6 Ag at 2.46 Å. The shortest Ag–Ag distance is 3.48 Å.", "Formation energy: −1.182 eV per atom, from fcc Ag (space group Fm-3m) and F₂ molecules.", "Magnetism: no moments. No lower state with moments came from a search in r²SCAN, or from a start with high spins in r²SCANh.", "r²SCANh began from r²SCAN's result, and ran on a coarser k-mesh. r²SCAN makes this crystal a metal, unlike r²SCANh, so it can't correct the energy for that mesh, which may leave it off by up to about 20 meV per atom.", "r²SCAN had relaxed the crystal to 14.90 Å³ per atom.", "Band gap (r²SCANh): 0.93 eV, indirect, from L to Γ. The least direct gap is 2.50 eV, at Γ. On this structure r²SCAN has no gap."]}, "run_times": {"this_calculation": ["r²SCAN single point, 9 runs: from 1 s (2 atoms, 9×9×9 k-mesh, light settings) to 12 s (4 atoms, 432 k-points, spin-polarised, light settings) on 4 vCPUs (Intel Xeon), summing to 35 s.", "r²SCAN relaxation, 2 runs (2 atoms): 5 s (14×14×14 k-mesh, 3 steps) and 6 s (19×19×19 k-mesh, 2 steps) on 4 vCPUs (Intel Xeon).", "r²SCANh single point, 6 runs (2 atoms): from 3 s (8×8×8 k-mesh) to 2.3 min (11×11×11 k-mesh, spin-polarised) on 16 vCPUs (Intel Xeon), summing to 4.7 min.", "PBEsol+U single point (2 atoms, 5×5×5 k-mesh, spin-polarised): 1 s on 4 vCPUs (Intel Xeon).", "r²SCANh relaxation (2 atoms, 11×11×11 k-mesh, 2 steps): 25 s on 16 vCPUs (Intel Xeon).", "r²SCAN single point with band energies, 3 runs (2 atoms, 11×11×11 k-mesh): from 1 s (bands at 16 k-points) to 6 s (bands at 692 k-points) on 4 vCPUs (Intel Xeon), summing to 13 s.", "r²SCANh single point with band energies (2 atoms, 8×8×8 k-mesh, bands at 1 k-point): 15 s on 16 vCPUs (Intel Xeon).", "Together these used 90 vCPU-minutes."]}}